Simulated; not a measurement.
{"formula": "MnPt4Zn3", "space_group": "I4/mmm", "property": "magnetocrystalline anisotropy and orbital moments", "method": {"name": "r²SCAN with spin–orbit coupling, in the projected form, by second variation, summed by tetrahedra", "program": "dft", "known_error": "On 20 ferromagnetic metals in our tests, given their measured structures and orders, it had the measured easy direction for 16 and the anisotropy constant within a factor of two for 10, but another order can reverse its sign. r²SCAN has no unique form for spins that can tilt. On 60 random magnets with small cells, in the DFT code but with smearing, older PAW data and coarser k-meshes, the spin–orbit part in its multicollinear form, which we trust less, differed from the projected form's by a median of 21%, and had the other sign for 6. In the projected form, second variation came within 10% of self-consistent runs for 56 of the 58 of those that had both."}, "notes": ["With so heavy an element, second variation can be a third off a self-consistent result.", "The anisotropy is for 0 K, and includes the dipolar energy. We haven't tested the orbital moments against measurements.", "The remaining notes are on the crystal's structure and ground state.", "r²SCAN can give a metal moments that are too large, or that the real one lacks, and can choose the wrong order."], "values": {"anisotropy_constant_MJ_per_m3": 2.23, "anisotropy_energy_meV_per_magnetic_atom": 1.6, "easy_axis": "c", "direction_is_clear_of_the_k_point_error": true, "orbital_moments_μB": {"spins along c": {"Mn": 0.038, "Pt": 0.015}, "spins along a": {"Mn": 0.029, "Pt": 0.015}}}, "structure": {"cell": {"a": 4.045, "c": 14.011}, "sites": [["Mn", "2a", 0, 0, 0], ["Pt", "8g", 0, 0.5, 0.1268], ["Zn", "2b", 0, 0, 0.5], ["Zn", "4e", 0, 0, 0.2507]], "relaxed_in": "r²SCAN", "starting_structure": "a calculated one from the Alexandria database"}, "ground_state": {"method": "r²SCAN", "program": "dft", "energy_above_hull_meV_per_atom": 3, "magnetic_order": "antiferromagnetic"}, "notes_on_the_results": {"notes": ["In the calculated order, spins are parallel out to 5.72 Å, and opposed in all of the Mn–Mn pairs at 7.57 Å and in none at 8.09 Å. The real crystal's pattern can be another.", "Spin–orbit coupling is added to the collinear state by second variation. In r²SCAN the spin moments within atomic spheres are Mn ±4.03, Pt ±0.09 μB.", "The easy axis is c. Spins at right angles to it, along a, cost 1.59 meV per magnetic atom more, so K = 2.23 MJ/m³, to within about 0.11 from the k-points and how they are summed.", "In meV per magnetic atom, the energy along a less that along c is made of +1.66 from spin–orbit coupling in second variation with smearing, +0.03 from removing the smearing and −0.10 from the dipolar fields between the atoms (without a sample's shape). Half the change in each element's spin–orbit energy is Mn −0.39, Pt +2.00, Zn +0.00. That splits what two elements cause together equally between them, and would add up to the first part if second order were exact.", "Orbital moments are means over a site's atoms, projected on orthogonalised (Löwdin) atomic orbitals, in second variation, and positive where parallel to the atom's spin.", "The dipolar part is summed over the spin density of the run without spin–orbit coupling. It leaves out each atom's field on itself, taking an atom to be all the points that lie nearest to it.", "In its projected form, r²SCAN sees the spin density only along the direction that is being tested, so a tilt of the spins away from that direction has no exchange field.", "The finest k-mesh has 6,561 points. The directions' energies are summed on it by tetrahedra, which have no smearing but converge more slowly with the k-mesh. The density, the spin and orbital moments and the elements' shares have a Gaussian smearing of 0.1 eV. The PAW data and the cutoff, of 627 eV, are the defaults of the DFT code."]}, "run_times": {"this_property": ["r²SCAN single point (16 atoms, 243 k-points, spin-polarised): 15 s on 8 vCPUs (Intel Xeon).", "NumPy and SciPy, dipolar sum over the spin density: 4 s on 8 vCPUs (Intel Xeon).", "r²SCAN single point with force-theorem magnetic anisotropy, continued from the converged state, 2 runs (16 atoms, 243 k-points, spin-polarised): 9.5 min (6,561-point k-mesh for the non-self-consistent bands) and 12 min (1,944-point k-mesh for the non-self-consistent bands) on 8 vCPUs (Intel Xeon).", "Together these used 2.9 vCPU-hours."]}}